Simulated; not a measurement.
{"formula": "Cs3Au2Br11", "space_group": "P2_1/c", "property": "surface energy and band edges", "of": {"face": "(0 1 2)", "termination": "Br, with Br at 1.25 Å, CsBr2 at 2.15 Å, Br at 2.32 Å, CsBr2 at 2.48 Å, 2 Br at 2.65 Å, Au at 2.81 Å and CsBr at 3.26 Å beneath it as cut"}, "method": {"name": "r²SCAN+rVV10 on a slab", "program": "dft"}, "notes": ["The cut isn't flat, but goes round some atoms.", "The slab is bare and stoichiometric. A learned potential (PET-OMat) chose its cut and starting positions, from which r²SCAN+rVV10 relaxed it, with its middle held.", "The values leave out spin–orbit coupling.", "The remaining notes are on the crystal's structure and ground state.", "In our tests on compounds of Rh, Ir, Pd, Pt or Au with oxygen or a halogen, the gap in r²SCAN+rVV10 was typically 30 to 50% narrower than HSE06's, which may itself be too wide."], "caution": "Some of these results are doubtful; see the notes after them.", "values": {"surface_energy_J_per_m2": null, "ionisation_energy_eV": null, "electron_affinity_eV": null}, "structure": {"cell": {"a": 7.619, "b": 15.899, "c": 18.333, "beta": 93.95}, "sites": [["Cs", "4e", 0.2381, 0.0186, 0.4024], ["Cs", "4e", 0.2557, 0.1335, 0.9257], ["Cs", "4e", 0.2544, 0.7292, 0.3267], ["Au", "4e", 0.2443, 0.5027, 0.6706], ["Au", "4e", 0.2619, 0.688, 0.0682], ["Br", "4e", 0.0131, 0.5637, 0.7405], ["Br", "4e", 0.018, 0.0665, 0.0899], ["Br", "4e", 0.0241, 0.7025, 0.1505], ["Br", "4e", 0.069, 0.1712, 0.5677], ["Br", "4e", 0.2381, 0.2364, 0.6812], ["Br", "4e", 0.2559, 0.6601, 0.5436], ["Br", "4e", 0.262, 0.5365, 0.0926], ["Br", "4e", 0.4016, 0.1941, 0.2924], ["Br", "4e", 0.471, 0.5744, 0.7492], ["Br", "4e", 0.4741, 0.0571, 0.0982], ["Br", "4e", 0.5002, 0.6715, 0.9858]], "relaxed_in": "r²SCAN+rVV10", "starting_structure": "a measured one from the Crystallography Open Database", "slab": {"atoms": 192, "thickness_A": 23.8, "surface_cell": {"a": 7.62, "b": 36.71, "gamma": 88.0}}}, "ground_state": {"method": "r²SCAN+rVV10", "program": "dft", "energy_above_hull_meV_per_atom": 0, "magnetic_order": "none"}, "notes_on_the_results": {"notes": ["More than 3.5 Å below the face, neighbouring atoms move 0.5 Å against each other as the slab relaxes, so it may no longer be a piece of this crystal. So its figures are unreliable, and none is given as a value.", "The cut breaks 12.2 Cs–Br (3.57 to 4.35 Å) bonds per nm², besides 1.4 Au–Br (3.43 Å) contacts, for the two new faces together."], "on_the_method": {"known_error": "None applies, since it gives no value."}}, "run_times": {"this_property": ["The learned potential PET-OMat, first guess at the structure, which DFT may not use (64 atoms): 11 s on 4 vCPUs (Intel Xeon).", "The learned potential PET-OMat, screening and relaxations of candidate slabs, 4 runs: from 4.0 min (at most 128 atoms, 1 face) to 13 min (at most 128 atoms, 12 faces) on 16 vCPUs, summing to 33 min.", "r²SCAN+rVV10 relaxation in a fixed cell, 11 runs (cell with vacuum): from 2.4 min (64 atoms, 3 k-points, 11 steps) to 17 min (192 atoms, 5 k-points, 7 steps) on 16 vCPUs (Intel Xeon), summing to 83 min.", "r²SCAN+rVV10 single point, 16 runs: from 32 s (64 atoms, 2 k-points, cell with vacuum) to 14 min (128 atoms, 16 k-points, cell with vacuum) on 16 vCPUs (Intel Xeon), summing to 58 min.", "r²SCAN+rVV10 single point (192 atoms, 16 k-points, cell with vacuum): 10 min on 32 vCPUs (Intel Xeon).", "r²SCAN+rVV10 single point with band energies, 6 runs: from 33 s (64 atoms, 4 k-points, bands at 1 k-point) to 16 min (192 atoms, 4 k-points, bands at 11 k-points, cell with vacuum) on 16 vCPUs (Intel Xeon), summing to 50 min.", "r²SCAN+rVV10 single point with band energies (192 atoms, 16 k-points, bands at 11 k-points, cell with vacuum): 20 min on 32 vCPUs (Intel Xeon).", "HSE06 single point with band energies (64 atoms, 4 k-points, bands at 1 k-point): 92 s on 32 vCPUs (Intel Xeon).", "HSE06 single point, 3 runs (64 atoms, cell with vacuum): from 3.9 min (2 k-points) to 7.1 min (3 k-points) on 16 vCPUs (Intel Xeon), summing to 16 min.", "Together these used 81 vCPU-hours.", "These runs were for 5 cuts of its faces together."]}}